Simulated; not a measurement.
{"material": "amorphous Si₅₅Al₄₅ oxynitride with 39% N", "family": "silicate glasses and oxynitrides", "design": {"base": "Si", "second": "Al", "second_percent": 45, "third": null, "third_percent": 0, "fourth": null, "fourth_percent": 0, "nitrogen": 39}, "nominal_atomic_percent": {"Al": 18.11, "N": 23.31, "O": 36.46, "Si": 22.13}, "method": "One cell of this glass, which learned potentials quenched from the melt and DFT then relaxed. One cell's values scatter about the glass's. Springs kept the hot anions from pairing. So fast a quench leaves more disorder than a real glass has, and the composition may really crystallise or unmix. VASP then calculated the cells in r²SCAN+rVV10 at one k-point, without spin. A cell counts as relaxed if no force is over 0.15 eV/Å. A learned potential proposes how the ions follow a strain or a field, and directions in which it slides are pinned. That can leave one cell's modulus a fifth too high. The moduli are Voigt's averages, an upper bound. Neighbours are counted within 1.32 times the cation's usual distance to its three nearest anions, and their means are over the cations. The mean bond length averages each kind of bond's median. The formation energy is from the elements' crystals and molecules, whose runs had their own cutoff and k-meshes, with no correction. The electrons' responses are plain r²SCAN's. The spectrum is of independent electrons on a finer mesh, with the empty bands raised by HSE06's shift. Tauc's line is fitted where α is 30,000 to 200,000 per cm, and no gap is given where it ends well below the cells' lowest transitions. The index is at 633 nm, from ε∞ in a finite field, with that spectrum's dispersion.", "check_against_measurements": {"summary": "Against measurements on dense films and bulk glasses of oxides and oxynitrides, this method's mean error, and its root-mean-square error in a change, were: density 1% low and 5% (45 cases); Young's modulus 18% low and 21% (29 cases); index 1% high and 3% (34 cases); dielectric constant κ 3% low and 37% (76 cases); Tauc gap 13% low and 23% (31 cases, and 1 with no value). Over amorphous materials of all sorts, they were 1% high and 2% for 50 bond lengths, and 1% high and 13% for 53 coordination numbers. No formation energy or thermal conductivity was compared.", "properties": {"density": {"bar": "met", "least_change_taken_as_resolved": "12%"}, "Young's modulus": {"bar": "missed, with an error in a change of 21% (23% among films), against a bar of 11% and 64% for predicting no change", "least_change_taken_as_resolved": "26%"}, "refractive index": {"bar": "missed, with an error in a change of 4.1% among films, against a bar of 3.5% and 19% for predicting no change", "least_change_taken_as_resolved": "7%"}, "dielectric constant κ": {"bar": "missed, with an error in a change of 37% (45% among films), against a bar of 15% and 90% for predicting no change", "least_change_taken_as_resolved": "45%"}, "Tauc gap": {"bar": "missed, with an error in a change of 23%, against a bar of 9% and 39% for predicting no change", "least_change_taken_as_resolved": "26%"}, "mean bond length": {"bar": "missed, with an error in a change of 2.7% among films, against a bar of 2% and 22% for predicting no change", "least_change_taken_as_resolved": "4%"}, "mean coordination number": {"bar": "missed, with an error in a change of 13% (15% among films), against a bar of 10% and 69% for predicting no change", "least_change_taken_as_resolved": "17%"}}}, "atoms_in_the_cell": {"Al": 18, "N": 24, "O": 37, "Si": 23}, "density_g_per_cm3": 2.862, "youngs_modulus_gpa": 152.502, "mean_coordination": 4.171, "mean_bond_length_angstrom": 1.759, "formation_energy_ev_per_atom": -2.233, "static_dielectric_constant": 7.072, "refractive_index": 1.758, "tauc_gap_ev": 5.238, "bulk_modulus_gpa": 107.075, "shear_modulus_gpa": 60.391, "electronic_dielectric_constant": 3.028, "hse06_gap_between_levels_at_gamma_ev": 4.38, "failures": [], "structure_from_the_learned_potential": {"cubic_cell_side_angstrom": 10.623, "positions_angstrom": {"Al": [[9.912, 5.248, 3.89], [3.615, 3.129, 9.125], [3.777, 8.229, 4.562], [6.029, 8.992, 9.577], [1.001, 4.22, 7.649], [4.132, 9.222, 1.553], [6.998, 8.702, 5.871], [4.95, 7.737, 7.397], [6.461, 5.583, 7.364], [6.433, 2.593, 7.313], [1.265, 4.136, 2.087], [7.888, 2.028, 10.188], [2.242, 5.321, 10.109], [10.013, 9.156, 6.216], [0.697, 2.545, 10.15], [6.555, 4.415, 4.314], [8.917, 4.777, 9.233], [2.468, 9.517, 7.326]], "N": [[9.422, 2.991, 9.438], [3.161, 7.797, 0.856], [2.253, 6.72, 8.951], [5.79, 9.422, 7.76], [7.641, 8.186, 10.319], [4.809, 7.469, 9.321], [3.178, 7.97, 6.524], [7.722, 8.851, 4.171], [5.34, 9.925, 0.332], [3.066, 0.197, 1.094], [8.228, 2.255, 6.742], [1.039, 0.833, 9.641], [2.876, 6.753, 3.616], [4.365, 5.766, 7.201], [8.849, 9.44, 2.025], [3.599, 4.04, 4.976], [1.354, 2.554, 1.255], [3.8, 1.408, 9.59], [6.219, 4.164, 6.149], [5.706, 3.039, 3.429], [7.744, 2.81, 1.312], [1.812, 3.758, 9.234], [5.827, 6.206, 0.934], [2.746, 9.429, 9.149]], "O": [[0.627, 9.632, 7.478], [7.527, 7.104, 2.21], [0.293, 9.34, 4.765], [1.065, 4.728, 3.83], [8.439, 5.4, 0.377], [0.248, 2.771, 7.097], [10.032, 9.291, 9.977], [6.654, 2.401, 9.025], [6.511, 7.172, 6.59], [9.528, 7.57, 6.703], [3.988, 4.739, 10.121], [3.14, 4.247, 2.645], [8.33, 9.958, 6.4], [6.151, 0.995, 6.187], [9.669, 5.144, 5.607], [2.844, 9.477, 3.775], [10.079, 4.381, 2.11], [10.389, 5.41, 8.257], [9.712, 6.916, 3.455], [5.777, 5.933, 3.831], [6.678, 0.552, 2.584], [0.961, 0.332, 2.8], [8.076, 0.322, 10.517], [1.021, 8.282, 2.375], [4.412, 3.085, 7.523], [6.373, 5.328, 9.155], [5.022, 8.232, 2.84], [8.364, 0.854, 4.343], [8.099, 4.613, 3.356], [5.253, 2.071, 1.067], [9.532, 0.64, 8.221], [3.508, 0.16, 6.659], [8.191, 5.451, 7.73], [3.171, 1.763, 3.247], [5.259, 9.265, 5.309], [1.605, 5.728, 1.18], [1.785, 5.395, 6.577]], "Si": [[8.669, 9.505, 0.277], [7.888, 0.875, 5.899], [4.634, 0.81, 0.302], [0.037, 10.348, 8.916], [2.09, 1.266, 2.083], [4.498, 4.289, 6.39], [4.013, 3.107, 3.544], [8.672, 8.034, 3.058], [9.522, 6.003, 6.926], [5.051, 10.373, 6.58], [1.239, 9.5, 3.469], [9.538, 2.216, 7.798], [8.518, 4.181, 1.795], [5.81, 6.845, 2.535], [7.887, 10.317, 3.243], [7.416, 6.772, 0.549], [5.147, 5.903, 10.021], [6.421, 2.123, 2.188], [2.15, 7.145, 2.041], [2.574, 0.272, 9.957], [2.656, 5.151, 4.057], [2.771, 6.458, 7.315], [3.146, 7.931, 9.778]]}}, "structure_relaxed_by_dft": {"cubic_cell_side_angstrom": 10.613, "positions_angstrom": {"Al": [[9.902, 5.232, 3.889], [3.608, 3.12, 9.118], [3.784, 8.231, 4.543], [6.029, 8.984, 9.568], [1.003, 4.207, 7.628], [4.127, 9.226, 1.566], [6.989, 8.703, 5.876], [4.946, 7.722, 7.386], [6.46, 5.58, 7.361], [6.42, 2.593, 7.309], [1.267, 4.132, 2.09], [7.876, 2.026, 10.184], [2.233, 5.312, 10.096], [9.997, 9.149, 6.201], [0.688, 2.541, 10.141], [6.545, 4.409, 4.314], [8.907, 4.774, 9.229], [2.453, 9.509, 7.311]], "N": [[9.416, 2.987, 9.432], [3.161, 7.796, 0.86], [2.251, 6.713, 8.943], [5.8, 9.411, 7.744], [7.634, 8.179, 10.306], [4.804, 7.47, 9.312], [3.171, 7.963, 6.511], [7.719, 8.836, 4.178], [5.331, 9.913, 0.332], [3.061, 0.2, 1.087], [8.217, 2.265, 6.736], [1.03, 0.834, 9.623], [2.876, 6.749, 3.614], [4.367, 5.768, 7.195], [8.844, 9.425, 2.027], [3.6, 4.039, 4.973], [1.347, 2.553, 1.253], [3.793, 1.402, 9.573], [6.217, 4.163, 6.146], [5.701, 3.025, 3.437], [7.734, 2.81, 1.314], [1.808, 3.748, 9.22], [5.82, 6.199, 0.939], [2.726, 9.418, 9.134]], "O": [[0.619, 9.626, 7.461], [7.523, 7.101, 2.204], [0.289, 9.322, 4.751], [1.062, 4.723, 3.83], [8.441, 5.395, 0.375], [0.256, 2.753, 7.087], [10.024, 9.272, 9.965], [6.645, 2.409, 9.022], [6.51, 7.168, 6.589], [9.516, 7.567, 6.697], [3.983, 4.733, 10.099], [3.138, 4.243, 2.642], [8.321, 9.954, 6.392], [6.141, 1.001, 6.181], [9.664, 5.128, 5.607], [2.842, 9.464, 3.74], [10.073, 4.39, 2.102], [10.387, 5.4, 8.251], [9.707, 6.901, 3.462], [5.776, 5.93, 3.836], [6.673, 0.54, 2.583], [0.944, 0.326, 2.783], [8.074, 0.327, 10.515], [1.006, 8.267, 2.358], [4.412, 3.085, 7.519], [6.382, 5.343, 9.156], [5.021, 8.233, 2.846], [8.365, 0.856, 4.336], [8.095, 4.6, 3.366], [5.246, 2.065, 1.073], [9.51, 0.636, 8.211], [3.499, 0.162, 6.658], [8.187, 5.446, 7.723], [3.152, 1.764, 3.25], [5.25, 9.256, 5.3], [1.606, 5.719, 1.174], [1.792, 5.381, 6.563]], "Si": [[8.66, 9.493, 0.278], [7.884, 0.885, 5.893], [4.629, 0.81, 0.296], [0.029, 10.333, 8.904], [2.078, 1.265, 2.077], [4.498, 4.288, 6.387], [4.009, 3.101, 3.542], [8.672, 8.022, 3.063], [9.518, 5.998, 6.921], [5.045, 10.363, 6.577], [1.229, 9.486, 3.451], [9.526, 2.212, 7.789], [8.512, 4.177, 1.8], [5.808, 6.843, 2.538], [7.886, 10.297, 3.243], [7.407, 6.762, 0.537], [5.14, 5.904, 10.015], [6.417, 2.115, 2.193], [2.15, 7.137, 2.037], [2.564, 0.272, 9.94], [2.651, 5.15, 4.062], [2.766, 6.454, 7.309], [3.144, 7.928, 9.772]]}}, "run_times": ["melt and quench on the learned potential PET-MAD-S 1.6 (with VASP's single points, to correct its pressure), 6 runs (97 to 102 atoms): 5,670 to 10,166 s each on 4 vCPUs (AMD EPYC).", "r²SCAN+rVV10 relaxation in VASP, 6 runs (97 to 102 atoms): 201 to 399 s each on 16 vCPUs (AMD EPYC, Intel Xeon).", "r²SCAN response to a field in VASP, 4 runs (97 to 102 atoms): 552 to 905 s each on 16 vCPUs (AMD EPYC, Intel Xeon).", "r²SCAN+rVV10 force constants in VASP, 4 runs (97 to 102 atoms): 306 to 610 s each on 16 vCPUs (AMD EPYC, Intel Xeon).", "r²SCAN+rVV10 elastic constants in VASP, 6 runs (97 to 102 atoms): 449 to 1,187 s each on 16 vCPUs (AMD EPYC, Intel Xeon).", "HSE06 levels in VASP, 4 runs (97 to 102 atoms): 98 to 131 s each on 16 vCPUs (AMD EPYC).", "r²SCAN optical spectrum in VASP, 4 runs (97 to 102 atoms): 373 to 731 s each on 16 vCPUs (AMD EPYC)."]}